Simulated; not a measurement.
{"formula": "K2In2RuO6", "space_group": "C2/m", "property": "band gap", "method": {"name": "HSE06, without phonons or spin–orbit coupling", "program": "dft", "known_error": "In our one test on a magnet of a 4d or 5d metal HSE06's gap was about 2 eV wider than the measured one, and in 44 magnetic insulators of 3d metals it missed by 0.7 eV on average."}, "notes": ["The least direct gap is taken within one spin.", "HSE06's band edges were sought on its k-mesh, at points where the ground state's bands lie at or near their edges, and where its own levels pointed to a narrower gap. So a place that symmetry doesn't fix is usually taken from those bands, and is only rough.", "HSE06 with spin–orbit coupling isn't set up here for magnets.", "Spin–orbit coupling, which is left out, may change this gap.", "Coordinates of k are in the reciprocal axes of the conventional cell.", "The remaining notes are on the crystal's structure and ground state.", "r²SCAN can choose the wrong magnetic order, or give one to a crystal that really has none."], "caution": "Some of these results are doubtful; see the notes after them.", "values": {"band_gap_eV": 1.9, "gap_type": "indirect", "valence_top_at": "near k = (0.3, 0.85, −0.1)", "conduction_bottom_at": "Γ", "least_direct_gap_eV": 1.93, "least_direct_gap_at": "near k = (0.26, 0.77, −0.18)", "band_gap_with_spin_orbit_eV": null}, "structure": {"cell": {"a": 5.615, "b": 9.552, "c": 6.437, "beta": 106.62}, "sites": [["K", "4g", 0, 0.1677, 0], ["In", "4h", 0, 0.3356, 0.5], ["Ru", "2c", 0, 0, 0.5], ["O", "4i", 0.2516, 0, 0.326], ["O", "8j", 0.2113, 0.1556, 0.6725]], "relaxed_in": "r²SCAN", "starting_structure": "a calculated one from the Alexandria database"}, "ground_state": {"method": "r²SCAN", "program": "dft", "energy_above_hull_meV_per_atom": 32, "band_gap_eV": 0.27, "magnetic_order": "ferromagnetic", "kind_of_order_is_decided_in_this_method": false}, "notes_on_the_results": {"notes": ["Both edges belong to the minority spin.", "HSE06 can hold up moments and open a false gap in a compound of a 4d or 5d metal that is really a metal, as many ruthenates and molybdates are.", "The remaining notes are on the crystal's structure and ground state.", "The magnetic order is undecided, since an order that lay near or below parallel spins in rougher runs has no final run on this structure.", "The gap depends on the magnetic order: on the k-points of the final runs in r²SCAN, an order with opposed spins at +10.2 meV per Ru has a gap about 0.4 eV wider than the given order's.", "A distortion to a lower symmetry strains the crystal by up to 0.9% and shifts atoms by up to 0.02 Å, which is averaged out in the structure that is given.", "The ground state leaves out spin–orbit coupling, which is strong on Ru, and can change or remove the moments, and with them the order and any gap."]}, "run_times": {"this_property": ["HSE06 single point with band energies (11 atoms, 48 k-points, bands at 10 k-points, spin-polarised): 40 s on 16 vCPUs (Intel Xeon)."]}}